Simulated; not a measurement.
{"formula": "NaLiZnH4", "space_group": "Cmcm", "property": "spin–orbit splittings at the band edges", "method": {"name": "r²SCAN with spin–orbit coupling", "program": "dft", "known_error": "In our tests on 11 semiconductors with no atom heavier than tellurium, r²SCAN's split-off energies were typically 5% under the measured ones (in Carrier and Wei, arXiv:cond-mat/0403409), while its gaps are usually too narrow, and its spin splittings have had only one test against measurement (Sakano et al., arXiv:1205.3005)."}, "notes": ["The bands, and so the gap, were made self-consistent with spin–orbit coupling, with no atom moved.", "The crystal has an inversion, which with time reversal keeps every level twofold, so no band's spins are split.", "Coordinates of k are in the reciprocal axes of the conventional cell.", "The remaining notes are on the crystal's structure and ground state.", "The gap in r²SCAN is typically 20 to 30% too narrow, by our tests."], "values": {"r²SCAN_gap_without_the_coupling_eV": 4.08, "r²SCAN_gap_with_the_coupling_eV": 4.08, "valence_top_at": "Γ", "conduction_bottom_at": "zone-boundary point k = (0, 1, 0)", "valence_spin_splitting_meV": 0, "valence_spin_splitting_coefficient_α_eV_Å": 0, "conduction_spin_splitting_meV": 0, "conduction_spin_splitting_coefficient_α_eV_Å": 0}, "structure": {"cell": {"a": 5.812, "b": 8.837, "c": 6.234}, "sites": [["Na", "4a", 0, 0, 0], ["Li", "4c", 0, 0.3502, 0.25], ["Zn", "4c", 0, 0.6421, 0.25], ["H", "8f", 0, 0.2589, 0.5305], ["H", "8g", 0.2179, 0.5196, 0.25]], "relaxed_in": "r²SCAN", "starting_structure": "a calculated one from the Alexandria database"}, "ground_state": {"method": "r²SCAN", "program": "dft", "energy_above_hull_meV_per_atom": 22, "magnetic_order": "none"}, "notes_on_the_results": {"notes": ["Without the coupling, neither edge is a threefold level that lies clear of the other bands, so no split-off energy is given."]}, "run_times": {"this_property": ["r²SCAN+SOC single point with band energies (14 atoms, 60 k-points, with a search for the band edges over many further k-points): 11 s on 16 vCPUs (Intel Xeon)."]}}